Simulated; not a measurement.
{"formula": "Ba3CuSb2O9", "space_group": "C2/m", "property": "altermagnetism and spin splitting", "method": {"name": "r²SCAN+U (U = 3 eV on Cu)", "program": "dft", "known_error": "Its classing of a given order agreed with a second analysis for all 137 antiferromagnets in our tests, so it is as sure as the calculated order and structure."}, "notes": ["In the calculated order, spins are opposed in all of the Cu–Cu pairs at 5.75 Å and in none at 5.83 Å. The real crystal's pattern can be another.", "The values leave out spin–orbit coupling.", "The remaining notes are on the crystal's structure and ground state.", "In our tests on ten oxides and oxychlorides of divalent Cu, the gap in r²SCAN with a U missed measured ones by 0.4 eV on average, and was from 1.0 too narrow to 0.4 too wide.", "r²SCAN+U can choose the wrong magnetic order, or give one to a crystal that really has none.", "With a U, an order of the d orbitals can distort a crystal far more than it really does."], "values": {"is_altermagnet": false, "largest_spin_moment_within_a_sphere_μB": 0.75}, "structure": {"cell": {"a": 9.91, "b": 5.827, "c": 7.113, "beta": 92.14}, "sites": [["Ba", "2a", 0, 0, 0], ["Ba", "4i", 0.3355, 0, 0.3451], ["Cu", "2c", 0, 0, 0.5], ["Sb", "4i", 0.3297, 0, 0.8282], ["O", "2b", 0, 0.5, 0], ["O", "4e", 0.25, 0.25, 0], ["O", "4i", 0.1596, 0, 0.6764], ["O", "8j", 0.093, 0.2588, 0.3219]], "relaxed_in": "r²SCAN+U (U = 3 eV on Cu)", "starting_structure": "a calculated one from the Alexandria database"}, "ground_state": {"method": "r²SCAN+U", "program": "dft", "energy_above_hull_meV_per_atom": 7, "magnetic_order": "antiferromagnetic"}, "notes_on_the_results": {"notes": ["It isn't an altermagnet, since a translation takes one spin's atoms to the other's, which makes the two spins' bands the same at every k-point. None of the orders that were searched is one.", "The remaining notes are on the crystal's structure and ground state.", "The crystal's relaxation began in space group P-3m1 with 15 atoms in the primitive cell, and didn't keep that symmetry.", "The crystal lies 7 meV per atom above another structure of this formula, one from the Materials Project in space group Cc."]}}